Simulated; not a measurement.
{"formula": "VCo4Ni2", "space_group": "P1", "property": "plasma frequency and Fermi velocity", "method": {"name": "r²SCAN", "program": "The DFT code and BoltzTraP2 26.3.1", "known_error": "In our tests on 28 metals, its plasma frequencies missed the measured ones by 13% in the median and were mostly too high, most of all in the magnets Fe and FeSn, at 1.7 and 2.6 times the measured."}, "notes": ["BoltzTraP2 interpolated the bands from 15676 irreducible k-points. The sums over the Fermi surface are at 300 K, without spin–orbit coupling. The plasma frequency is Drude's, unscreened. All electrons are taken to have one mean free path λ, which isn't calculated. Correlations that make electrons heavier are left out.", "These are the figures of the magnetic order that is given, and can change much with that order.", "The remaining notes are on the crystal's structure and ground state.", "r²SCAN puts the magnetic metals Cr, Fe and Co too low in energy beside many of their compounds, so one that has been made can seem unstable, most of all where that element is among its competing phases.", "r²SCAN can give a metal moments that are too large, or that the real one lacks, and can choose the wrong order."], "structure": {"cell": {"a": 4.947, "b": 5.61, "c": 6.099, "alpha": 111.97, "beta": 89.88, "gamma": 102.6}, "sites": [["V", "1a", 0, 0, 0], ["V", "1a", 0.4228, 0.7184, 0.5872], ["Co", "1a", 0.0645, 0.286, 0.438], ["Co", "1a", 0.1341, 0.5724, 0.8686], ["Co", "1a", 0.2165, 0.8625, 0.2917], ["Co", "1a", 0.3632, 0.4349, 0.1498], ["Co", "1a", 0.5, 0.0064, 0.0158], ["Co", "1a", 0.5746, 0.2872, 0.4323], ["Co", "1a", 0.6383, 0.5688, 0.8658], ["Co", "1a", 0.8586, 0.4351, 0.1518], ["Ni", "1a", 0.2816, 0.1444, 0.7193], ["Ni", "1a", 0.7138, 0.8594, 0.2934], ["Ni", "1a", 0.7817, 0.1455, 0.7205], ["Ni", "1a", 0.9257, 0.7165, 0.5755]], "relaxed_in": "r²SCAN", "starting_structure": "a calculated one from the Alexandria database"}, "values": {"plasma_frequency_eV": 2.7, "rms_fermi_velocity_1e5_m_per_s": 1.88, "resistivity_times_mean_free_path_1e-16_ohm_m2": 15.6, "lowest_plasma_frequency_eV": 2.44, "highest_plasma_frequency_eV": 3.08, "resistivity_times_mean_free_path_along_best_axis_1e-16_ohm_m2": 12.7, "resistivity_times_mean_free_path_along_worst_axis_1e-16_ohm_m2": 18.7, "spin_polarisation_of_current_percent": 25}, "ground_state": {"method": "r²SCAN", "program": "dft", "energy_above_hull_meV_per_atom": 83, "magnetic_order": "ferrimagnetic"}, "notes_on_the_results": {"notes": ["The plasma frequency is 3.08 eV at 12° from the normal to the bc plane, 2.53 at 18° from [011] and 2.44 at 17° from [11−1], with a root mean square of 2.70.", "The resistivity times λ is 12.7 × 10⁻¹⁶ Ω m² at 14° from the normal to the bc plane, 16.8 at 17° from the normal to the ac plane and 18.7 at 17° from c, with a harmonic mean of 15.6.", "The mean plasma frequency is 2.13 eV for the majority spin and 1.65 eV for the minority spin, which add in squares. In these sums the two spins have 0.20 and 0.65 states per eV and atom, with root-mean-square velocities of 3.06 and 1.32 × 10⁵ m/s. With one relaxation time, the current's spin polarisation is 25%, in favour of the majority spin."]}, "run_times": {"this_property": ["r²SCAN single point with band energies, 86 runs (14 atoms, 560 k-points, spin-polarised): from 2.3 min to 8.0 min (both of those: bands at 160 k-points) on 16 vCPUs (Intel Xeon), summing to 5.5 h.", "BoltzTraP2, band interpolation and Boltzmann transport, 3 runs (14 atoms, 20 bands): from 5 s (270 irreducible k-points) to 17 s (1,892 irreducible k-points) on 4 vCPUs (AMD EPYC), summing to 29 s.", "BoltzTraP2, band interpolation and Boltzmann transport, 2 runs (14 atoms, 20 bands): 99 s (5,462 irreducible k-points) and 14 min (15,676 irreducible k-points) on 32 vCPUs.", "Together these used 96 vCPU-hours."]}}